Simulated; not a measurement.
{"formula": "Li2BaIrCl8", "space_group": "P-1", "property": "band gap", "method": {"name": "HSE06, without phonons or spin–orbit coupling", "program": "The DFT code (and the DFT code for the ground state's spin–orbit coupling)", "known_error": "In our one test on a magnet of a 4d or 5d metal HSE06's gap was about 2 eV wider than the measured one, and in 44 magnetic insulators of 3d metals it missed by 0.7 eV on average."}, "notes": ["Whether the gap is direct is judged in the zone of the magnetic cell, which is twice as large as the crystal's primitive cell and folds its bands.", "Spin–orbit coupling, which is left out, may change this gap.", "An atomic sphere holds only a third to three quarters of a 4d or 5d ion's spin.", "The remaining notes are on the crystal's structure and ground state.", "The magnetic orders were compared without spin–orbit coupling, which is strong on Ir, and can change which is lowest.", "r²SCAN+rVV10 can choose the wrong magnetic order, or give one to a crystal that really has none."], "structure": {"cell": {"a": 5.909, "b": 6.476, "c": 7.978, "alpha": 71.88, "beta": 83.89, "gamma": 86.16}, "sites": [["Li", "2i", 0.4765, 0.5192, 0.803], ["Ba", "1a", 0, 0, 0], ["Ir", "1g", 0, 0.5, 0.5], ["Cl", "2i", 0.0598, 0.5108, 0.7851], ["Cl", "2i", 0.1721, 0.8316, 0.3775], ["Cl", "2i", 0.3405, 0.3088, 0.4889], ["Cl", "2i", 0.4839, 0.7803, 0.9445]], "relaxed_in": "r²SCAN+rVV10", "starting_structure": "a calculated one from the Alexandria database"}, "values": {"band_gap_eV": 1.48, "gap_type": "indirect", "least_direct_gap_eV": 1.51, "band_gap_with_spin_orbit_eV": null, "sizes_of_the_largest_moments_within_atomic_spheres_μB": {"Ir": 0.55}}, "ground_state": {"method": "r²SCAN+rVV10", "program": "The DFT code, and the DFT code for spin–orbit coupling, in r²SCAN's locally collinear form", "energy_above_hull_meV_per_atom": 61, "band_gap_eV": 0.43, "band_gap_with_spin_orbit_eV": 0.47, "magnetic_order": "antiferromagnetic"}, "notes_on_the_results": {"notes": ["HSE06 with spin–orbit coupling isn't set up here for magnets. The change that the coupling makes in r²SCAN+rVV10 would leave a gap of 1.52 eV, but what it does to this partly filled shell there needn't hold in HSE06.", "The remaining notes are on the crystal's structure and ground state.", "Spin–orbit coupling takes the ground state's largest spin moment from 0.47 to 0.21 μB.", "The two runs' gaps are 0.49 eV with the coupling and 0.45 eV without it, and the gap that is given adds that change to the ground state's own. The spins' common axis was held where it started, and another may be lower in energy.", "With spin–orbit coupling, Ir's spin density can point many ways within each atom, and r²SCAN has no unique form for that. The run with it takes the locally collinear form, which follows the spin's direction at each point. The gap and Ir's spin can depend strongly on that choice, and on the code. The projected form, which is the DFT code's default and takes only the spin along one axis, tends to give narrower gaps, and the multicollinear form wider ones. None is known to be the most accurate."]}, "run_times": {"this_property": ["HSE06 single point with band energies (24 atoms, 18 k-points, bands at 9 k-points, spin-polarised): 36 s on 32 vCPUs (AMD EPYC)."]}}